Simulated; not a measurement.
{"formula": "SrLaFeSnO6", "space_group": "Pc", "property": "magnetic ordering temperature, exchange couplings and magnons", "method": {"name": "r²SCAN linear response, with a classical Monte Carlo", "program": "The DFT code and UppASD 6.0.2"}, "notes": ["These values belong to the calculated collinear order, which may well not be the real one, and another order would have others.", "The spins are turned slightly, with all the electrons free to relax, and the energy is mapped on E = −Σ J e·e over pairs of unit vectors, so a positive J favours parallel spins.", "The response leaves out the U with which the crystal was relaxed.", "The model leaves out anisotropy, which can hold a collinear order against a small gain.", "The Curie–Weiss temperature is much rougher than an ordering temperature, and can have the wrong sign where couplings compete.", "A coupling's neighbours are the number of such pairs that an atom of its first site has, on average.", "With the same couplings, quantum spins S would have mean-field and Curie–Weiss temperatures (S + 1)/S times as large as these classical ones.", "An element's sites are numbered as they come in the structure.", "The values leave out spin–orbit coupling.", "The remaining notes are on the crystal's structure and ground state.", "In our tests on oxides, the gap in r²SCAN with a U missed measured ones by 0.5 eV on average, and was about as often too wide as too narrow.", "r²SCAN+U can choose the wrong magnetic order, or give one to a crystal that really has none."], "structure": {"cell": {"a": 5.644, "b": 5.68, "c": 9.771, "beta": 125.16}, "sites": [["Sr", "2a", 0, 0.2231, 0], ["La", "2a", 0.4846, 0.2874, 0.4993], ["Fe", "2a", 0.2445, 0.2481, 0.7504], ["Sn", "2a", 0.7441, 0.2466, 0.2498], ["O", "2a", 0.0064, 0.4708, 0.7877], ["O", "2a", 0.0783, 0.0371, 0.292], ["O", "2a", 0.4264, 0.4731, 0.2117], ["O", "2a", 0.4906, 0.0421, 0.7078], ["O", "2a", 0.5586, 0.2707, 0.9974], ["O", "2a", 0.9128, 0.236, 0.5016]], "relaxed_in": "r²SCAN+U (U = 2.5 eV on Fe)", "starting_structure": "a calculated one from the Materials Project"}, "values": {"neel_temperature_K": null, "mean_field_temperature_K": 73, "curie_weiss_temperature_K": -182, "model_keeps_the_order": false, "magnon_bandwidth_meV": null, "mean_spins_with_what_they_induce_μB": {"Fe": 4.96}, "chief_couplings": [{"pair": "Fe–Fe", "distance_Å": 5.66, "neighbours": 12, "spins": "67% opposed", "J_meV": {"from": -5.0, "to": -3.18}}, {"pair": "Fe–Fe", "distance_Å": 7.99, "neighbours": 2, "spins": "opposed", "J_meV": 0.27}, {"pair": "Fe–Fe", "distance_Å": 8.01, "neighbours": 4, "spins": "parallel", "J_meV": 0.25}]}, "ground_state": {"method": "r²SCAN+U", "program": "dft", "energy_above_hull_meV_per_atom": 24, "magnetic_order": "antiferromagnetic"}, "notes_on_the_results": {"notes": ["In this calculation it is an insulator. The moments on O1 (0.11 μB), O2 (0.10 μB), O3 (0.10 μB), O4 (0.11 μB), O5 (0.12 μB) and O6 (0.11 μB) count as induced, and not as spins. Induced moments are by Hirshfeld's partitioning.", "All of one atom's couplings add up to: Fe +19.0 meV. In such a sum each counts as positive where it favours this order. The model fades them out between 7 and 14 Å, and each sum is of the faded ones, though the chief couplings are given whole. In the model, parallel spins lie 33 meV per spin above this order, with the structure held.", "Cooling periodic samples in UppASD finds nothing that counts as another order, but minimising the model's energy in our own scripts finds a coplanar state, such as a spiral, 0.04 meV per spin below this order. That gain is 0.4% of that state's energy. In that state the Fe–Fe pairs at 5.66 Å that are opposed in this order have a mean cosine of −0.87, and the Fe–Fe pairs at 5.66 Å that are parallel in this order have a mean cosine of +0.75.", "In a classical Monte Carlo (UppASD) a sample that wasn't shaped for the lower state orders at 34 K, against 73 K in mean field. Since that state isn't the collinear order that was calculated, only the mean-field figure, which is nearly the same for both, is given as a value. In two directions or three the order has next to no stiffness against a slow twist, since its couplings are weak there, or cancel. The Monte Carlo's figure then rests on what little holds the order together, and on the shape of the sample that was simulated, so it isn't given as a value. Whether and where the real crystal orders would also depend on quantum fluctuations and on the anisotropy, which is left out.", "The response is on a k-mesh of 45 points, with a smearing of 0.05 eV.", "For Cr, Mn, Fe and Ni, r²SCAN's couplings are usually too strong (judging by Alaei et al., arXiv:2504.15764). Classical spins order too low, which partly hides that in the temperature."]}, "run_times": {"this_property": ["r²SCAN single point (40 atoms, 32 k-points, spin-polarised, light settings): 21 s on 16 vCPUs (AMD EPYC).", "r²SCAN single point with exchange couplings (40 atoms, 45 k-points, spin-polarised): 20 min on 16 vCPUs (Intel Xeon).", "UppASD, classical Heisenberg Monte Carlo temperature scan with the model's ground state (4 spins and 172 couplings per cell, supercells of some thousands of spins): 97 s on 2 vCPUs (AMD EPYC).", "Together these used 5.4 vCPU-hours."]}}